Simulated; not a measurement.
{"material": "Mo(110) on YVO₄(100) (zircon structure)", "family": "metal films on oxides and halides", "design": {"metal": "Mo(110)", "substrate": "YVO4(100)"}, "interface": "Mo(110) on YVO₄(100) (zircon structure)", "metal_structure": "bcc", "model": "A clean film on a clean face, at 0 K. It is strained to a common cell with at least six of its atoms to a layer, and never to a smaller one or a multiple of that, even where the two lattices match, so it usually meets the face at many different sites. The work of adhesion is the work to part them, or twice the metal's surface energy if that is less. The contact angle follows from it by the Young–Dupré equation.", "method": "r²SCAN+rVV10 with PAW at 450 eV, in the DFT code. The learned potential PET-MAD searched for the face's reconstruction and the film's placing, and DFT relaxed the lowest that it found, with the ceramic's lower half held and the film's outer layers rigid. There is no dipole correction. Each material's crystal and surface energy, and an insulator's band edges, were calculated once beforehand, and aren't among this design's timed runs.", "check_against_measurements": {"summary": "The work of adhesion was compared with published wetting, mostly read at second hand (Harding 1970, Ogino 1973, Li 1992, Gladkikh 2015, and others). Nearly all is of liquid drops, whose works were divided by 0.78, the median ratio of the liquids' measured tensions to the calculated surface energies. On 46 pairs, changes were 0.73 J/m² off, against 0.84 for predicting none, but changes of substrate alone were no better than predicting none, and Fe, Co and Ni on silica came out about 1 J/m² too low. So the least change is supported only for a change of metal. A single contact angle, fitted to all pairs, does better, at 0.60. Pairs that reacted in the laboratory were left out, though some are allowed here, such as Ti on MgO. The angle was not scored, and the height and the barrier are unchecked. Three pairs that were found later, on Y₂O₃ and BaTiO₃, were missed by 0.4 to 0.6 J/m², and leave those figures nearly as they are. Only 16 of the listed crystals were compared, so the rest are unchecked, as are films of Sb, Bi and compounds.", "properties": {"work of adhesion": {"bar": "missed, with an error in a change of 0.73 J/m² where at most 0.45 was allowed, and 73% of signs right where 80% were needed", "least_change_taken_as_resolved": "0.8 J/m²"}}, "failed": {"a work of adhesion's change between two substrates": "an error in a change of 0.68 J/m², against a bar of 0.45 and 0.60 for predicting no change"}}, "known_limit": "The work to part is the strained film's, while the metal's surface energy is the unstrained one. The contact angle, the cap on the work of adhesion and any interface energy therefore mix the two, and may be biased where the strain changes the film's area by over 5%, as it does in this cell. The size of that bias wasn't calculated.", "warnings": ["A barrier below about 1 eV may be no barrier at all, since r²SCAN's Fermi level stops near its own conduction edge, which lies up to 0.8 eV below HSE06's.", "There is no Hubbard U, and no spin unless the metal is a magnet, so electrons that pass to the oxide's cations are poorly described."], "work_of_adhesion_J_per_m2": 1.46, "work_to_part_J_per_m2": 1.46, "work_to_part_before_sides_relax_J_per_m2": 3.14, "work_to_part_by_PET_MAD_J_per_m2": 0.89, "given_back_as_sides_relax_J_per_m2": {"film": 0.17, "ceramic": 1.51}, "contact_angle_degrees": 125, "metal_surface_energy_J_per_m2": 3.37, "ceramic_surface_energy_mean_of_both_faces_J_per_m2": 0.79, "first_layer_above_highest_ceramic_atom_angstrom": 1.3, "first_layer_to_nearest_ceramic_atom": {"Mo–O": {"least_angstrom": 2.08, "mean_angstrom": 2.2, "film_atoms": 12, "film_atoms_near_the_least": 12, "near_means_within_angstrom": 0.35}, "Mo–Y": {"least_angstrom": 3.1, "mean_angstrom": 3.56, "film_atoms": 12, "film_atoms_near_the_least": 6, "near_means_within_angstrom": 0.35}, "Mo–V": {"least_angstrom": 2.66, "mean_angstrom": 3.24, "film_atoms": 12, "film_atoms_near_the_least": 3, "near_means_within_angstrom": 0.35}}, "in_the_top_angstrom_of_a_cell_of_the_bare_face": "2 O", "area_angstrom2": 89.1, "film_principal_strains": [0.0654, -0.0024], "angle_as_laid_between_film_shortest_in_plane_bond_and_face_shortest_repeat_degrees": 56.5, "k_mesh": [4, 2, 1], "electron_barrier_with_HSE06_edges_eV": 0.35, "ceramic_HSE06_gap_on_its_mesh_eV": 4.5, "barrier_range_over_the_middle_atoms_eV": 0.23, "barrier_definition": "The bulk's HSE06 conduction edge, lined up on the electrostatic potential at the slab's middle atoms, less the slab's r²SCAN+rVV10 Fermi level. The range is the span of those atoms' line-ups. That span is between single sites of a thin, relaxed slab, and isn't the mean's error. In 173 test designs the innermost atoms alone moved the mean by at most about 0.25 eV.", "bulk_HSE06_and_r2SCAN_edges_seconds_on_16_CPUs": 278, "crystals": ["YVO₄ is indexed in I41/amd, with a = 7.105 Å, c = 6.272 Å, as DFT relaxed it. It started from the Crystallography Open Database's entry 9009764, which PET-MAD relaxed first."], "structure_relaxed_by_PET_MAD": {"cell_angstrom": [[6.272, 0.0, 0.0], [0.0, 14.209, 0.0], [0.0, 0.0, 28.768]], "elements": ["O", "O", "O", "O", "Y", "Y", "Y", "Y", "V", "V", "O", "O", "V", "V", "O", "O", "O", "O", "O", "O", "O", "O", "O", "O", "O", "O", "O", "O", "Y", "Y", "Y", "Y", "V", "V", "V", "V", "O", "O", "O", "O", "O", "O", "O", "O", "O", "O", "O", "O", "O", "O", "O", "O", "Y", "Y", "Y", "Y", "V", "V", "V", "V", "O", "O", "O", "O", "O", "O", "O", "O", "O", "O", "O", "O", "Mo", "Mo", "Mo", "Mo", "Mo", "Mo", "Mo", "Mo", "Mo", "Mo", "Mo", "Mo", "Mo", "Mo", "Mo", "Mo", "Mo", "Mo", "Mo", "Mo", "Mo", "Mo", "Mo", "Mo", "Mo", "Mo", "Mo", "Mo", "Mo", "Mo", "Mo", "Mo", "Mo", "Mo", "Mo", "Mo", "Mo", "Mo", "Mo", "Mo", "Mo", "Mo", "Mo", "Mo", "Mo", "Mo", "Mo", "Mo"], "positions_angstrom": [[4.305, 0.005, 5.5], [4.305, 7.109, 5.5], [3.535, 3.553, 5.5], [3.535, 10.658, 5.5], [1.607, 3.552, 6.821], [1.607, 10.657, 6.821], [6.233, 0.001, 6.82], [6.233, 7.105, 6.82], [3.151, 0.001, 6.69], [3.151, 7.105, 6.69], [2.008, 5.805, 6.63], [2.008, 12.909, 6.63], [4.69, 3.554, 6.689], [4.69, 10.659, 6.689], [2.007, 1.301, 6.636], [2.007, 8.405, 6.636], [5.834, 2.254, 6.631], [5.834, 9.358, 6.631], [5.833, 4.854, 6.63], [5.833, 11.959, 6.63], [4.208, 14.206, 8.069], [4.208, 7.101, 8.069], [3.634, 3.553, 8.068], [3.634, 10.658, 8.068], [0.472, 14.209, 9.008], [0.472, 7.104, 9.008], [1.096, 3.552, 9.008], [1.096, 10.657, 9.008], [4.704, 0.0, 10.316], [4.704, 7.105, 10.316], [3.136, 3.552, 10.316], [3.136, 10.657, 10.316], [0.0, 3.552, 10.316], [0.0, 10.657, 10.316], [1.568, 0.0, 10.316], [1.568, 7.105, 10.316], [5.182, 4.863, 10.316], [5.182, 11.968, 10.316], [2.658, 5.794, 10.316], [2.658, 12.898, 10.316], [5.182, 2.241, 10.316], [5.182, 9.346, 10.316], [2.658, 1.311, 10.316], [2.658, 8.416, 10.316], [1.138, 3.482, 11.604], [1.146, 10.642, 11.589], [0.449, 0.082, 11.636], [0.427, 7.108, 11.582], [3.567, 3.218, 12.862], [3.694, 10.737, 12.832], [4.219, 14.356, 12.663], [4.273, 7.076, 12.706], [1.533, 3.439, 13.762], [1.614, 10.57, 13.709], [6.202, 14.092, 13.84], [6.294, 6.998, 13.709], [3.028, 14.004, 13.864], [3.085, 6.975, 13.981], [4.719, 3.53, 14.18], [4.819, 10.55, 14.199], [1.957, 1.065, 14.457], [2.044, 8.307, 13.778], [5.911, 2.198, 14.408], [5.849, 9.29, 13.735], [1.985, 5.707, 13.697], [1.904, 12.861, 13.368], [5.786, 4.711, 13.604], [6.05, 11.846, 14.409], [4.09, -0.878, 15.1], [4.571, 6.622, 15.342], [3.159, 3.997, 15.358], [3.18, 10.46, 15.4], [1.558, 9.526, 16.794], [3.1, 12.112, 16.701], [1.545, 4.997, 16.718], [3.117, 7.313, 16.737], [4.606, 9.658, 16.735], [-0.025, 11.921, 16.622], [1.496, 0.199, 16.741], [3.036, 2.479, 16.766], [4.643, 4.876, 16.627], [-0.116, 7.319, 16.837], [4.57, 0.215, 16.81], [-0.167, 2.558, 16.619], [-0.051, 9.668, 18.866], [1.495, 12.018, 18.794], [-0.058, 4.88, 18.815], [1.478, 7.265, 18.888], [3.052, 9.647, 18.872], [4.64, 12.02, 18.796], [-0.065, 0.179, 18.813], [1.474, 2.545, 18.82], [3.06, 4.908, 18.814], [4.65, 7.274, 18.883], [3.047, 0.173, 18.866], [4.623, 2.558, 18.821], [1.492, 9.646, 21.045], [3.06, 12.015, 21.045], [1.492, 4.91, 21.045], [3.06, 7.278, 21.045], [4.628, 9.646, 21.045], [-0.076, 12.015, 21.045], [1.492, 0.174, 21.045], [3.06, 2.542, 21.045], [4.628, 4.91, 21.045], [-0.076, 7.278, 21.045], [4.628, 0.174, 21.045], [-0.076, 2.542, 21.045], [-0.076, 9.646, 23.268], [1.492, 12.015, 23.268], [-0.076, 4.91, 23.268], [1.492, 7.278, 23.268], [3.06, 9.646, 23.268], [4.628, 12.015, 23.268], [-0.076, 0.174, 23.268], [1.492, 2.542, 23.268], [3.06, 4.91, 23.268], [4.628, 7.278, 23.268], [3.06, 0.174, 23.268], [4.628, 2.542, 23.268]]}, "structure_relaxed_by_DFT": {"cell_angstrom": [[6.272, 0.0, 0.0], [0.0, 14.209, 0.0], [0.0, 0.0, 28.768]], "elements": ["O", "O", "O", "O", "Y", "Y", "Y", "Y", "V", "V", "O", "O", "V", "V", "O", "O", "O", "O", "O", "O", "O", "O", "O", "O", "O", "O", "O", "O", "Y", "Y", "Y", "Y", "V", "V", "V", "V", "O", "O", "O", "O", "O", "O", "O", "O", "O", "O", "O", "O", "O", "O", "O", "O", "Y", "Y", "Y", "Y", "V", "V", "V", "V", "O", "O", "O", "O", "O", "O", "O", "O", "O", "O", "O", "O", "Mo", "Mo", "Mo", "Mo", "Mo", "Mo", "Mo", "Mo", "Mo", "Mo", "Mo", "Mo", "Mo", "Mo", "Mo", "Mo", "Mo", "Mo", "Mo", "Mo", "Mo", "Mo", "Mo", "Mo", "Mo", "Mo", "Mo", "Mo", "Mo", "Mo", "Mo", "Mo", "Mo", "Mo", "Mo", "Mo", "Mo", "Mo", "Mo", "Mo", "Mo", "Mo", "Mo", "Mo", "Mo", "Mo", "Mo", "Mo"], "positions_angstrom": [[4.305, 0.005, 5.5], [4.305, 7.109, 5.5], [3.535, 3.553, 5.5], [3.535, 10.658, 5.5], [1.607, 3.552, 6.821], [1.607, 10.657, 6.821], [6.233, 0.001, 6.82], [6.233, 7.105, 6.82], [3.151, 0.001, 6.69], [3.151, 7.105, 6.69], [2.008, 5.805, 6.63], [2.008, 12.909, 6.63], [4.69, 3.554, 6.689], [4.69, 10.659, 6.689], [2.007, 1.301, 6.636], [2.007, 8.405, 6.636], [5.834, 2.254, 6.631], [5.834, 9.358, 6.631], [5.833, 4.854, 6.63], [5.833, 11.959, 6.63], [4.208, 14.206, 8.069], [4.208, 7.101, 8.069], [3.634, 3.553, 8.068], [3.634, 10.658, 8.068], [0.472, 14.209, 9.008], [0.472, 7.104, 9.008], [1.096, 3.552, 9.008], [1.096, 10.657, 9.008], [4.704, 0.0, 10.316], [4.704, 7.105, 10.316], [3.136, 3.552, 10.316], [3.136, 10.657, 10.316], [0.0, 3.552, 10.316], [0.0, 10.657, 10.316], [1.568, 0.0, 10.316], [1.568, 7.105, 10.316], [5.182, 4.863, 10.316], [5.182, 11.968, 10.316], [2.658, 5.794, 10.316], [2.658, 12.898, 10.316], [5.182, 2.241, 10.316], [5.182, 9.346, 10.316], [2.658, 1.311, 10.316], [2.658, 8.416, 10.316], [1.137, 3.494, 11.578], [1.157, 10.683, 11.55], [0.444, 0.071, 11.615], [0.433, 7.084, 11.566], [3.541, 3.278, 12.752], [3.676, 10.726, 12.718], [4.215, 14.412, 12.687], [4.248, 7.077, 12.682], [1.55, 3.472, 13.729], [1.642, 10.589, 13.654], [6.197, 14.083, 13.832], [6.258, 7.05, 13.692], [3.05, 14.028, 13.937], [3.074, 7.027, 14.014], [4.734, 3.549, 14.073], [4.826, 10.501, 14.096], [1.957, 1.117, 14.51], [2.014, 8.341, 13.744], [5.903, 2.217, 14.27], [5.889, 9.321, 13.514], [1.934, 5.736, 13.846], [1.936, 12.908, 13.368], [5.792, 4.729, 13.503], [6.074, 11.797, 14.342], [4.245, -0.931, 15.032], [4.658, 6.52, 15.319], [3.165, 3.962, 15.288], [3.135, 10.496, 15.337], [1.556, 9.477, 16.694], [3.112, 12.141, 16.608], [1.636, 4.964, 16.623], [3.192, 7.282, 16.674], [4.6, 9.634, 16.598], [-0.018, 11.855, 16.553], [1.542, 0.158, 16.67], [3.051, 2.391, 16.649], [4.728, 4.787, 16.528], [-0.082, 7.281, 16.783], [4.618, 0.198, 16.76], [-0.143, 2.531, 16.548], [-0.029, 9.617, 18.773], [1.524, 11.971, 18.716], [-0.018, 4.868, 18.733], [1.533, 7.232, 18.816], [3.073, 9.616, 18.776], [4.67, 11.952, 18.71], [-0.041, 0.143, 18.75], [1.516, 2.522, 18.72], [3.096, 4.889, 18.724], [4.691, 7.244, 18.815], [3.074, 0.144, 18.804], [4.654, 2.517, 18.733], [1.526, 9.611, 20.932], [3.094, 11.98, 20.932], [1.526, 4.875, 20.932], [3.094, 7.243, 20.932], [4.662, 9.611, 20.932], [-0.042, 11.98, 20.932], [1.526, 0.138, 20.932], [3.094, 2.507, 20.932], [4.662, 4.875, 20.932], [-0.042, 7.243, 20.932], [4.662, 0.138, 20.932], [-0.042, 2.507, 20.932], [-0.042, 9.611, 23.154], [1.526, 11.98, 23.154], [-0.042, 4.875, 23.154], [1.526, 7.243, 23.154], [3.094, 9.611, 23.154], [4.662, 11.98, 23.154], [-0.042, 0.139, 23.154], [1.526, 2.507, 23.154], [3.094, 4.875, 23.154], [4.662, 7.243, 23.154], [3.094, 0.139, 23.154], [4.662, 2.507, 23.154]]}, "notes_on_the_results": {"warnings": ["The ceramic's top, from which the height is taken, is at its highest O, and 0.21 Å above the bare face's. Of the atoms in its outer 1 Å, 6 of 7 O have risen by 0.16 to 0.50 Å. The rest have kept their heights within 0.1 Å."]}, "run_times": ["search of a film's placings with PET-MAD (120 atoms): 175 s on 16 vCPUs (AMD EPYC).", "r²SCAN+rVV10 relaxation of a slab, 5 runs (48 to 120 atoms): 34 to 475 s each on 16 vCPUs (AMD EPYC).", "r²SCAN+rVV10 levels of a slab (120 atoms): 169 s on 16 vCPUs (Intel Xeon)."]}